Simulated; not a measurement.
{"formula": "Cs3Ce2ZrS6", "space_group": "C2/m", "property": "band gap", "method": {"name": "HSE06, without phonons or spin–orbit coupling", "program": "dft", "known_error": "We have no test on such magnets, and in our tests on 44 magnetic insulators of 3d metals HSE06 missed the measured gap by 0.7 eV on average."}, "notes": ["Whether the gap is direct is judged in the zone of the magnetic cell, which is twice as large as the crystal's primitive cell and folds its bands.", "The remaining notes are on the crystal's structure and ground state.", "r²SCAN leaves the 4f electron of trivalent Ce at the Fermi level, which can make an insulator a metal. A partly filled 4f shell has several states in r²SCAN, and a calculation can end in one that is up to 0.1 eV per atom above the lowest.", "r²SCAN+rVV10 can give a metal moments that are too large, or that the real one lacks, and can choose the wrong order."], "caution": "The crystal's structure or ground state is in some doubt; see the notes after the results.", "values": {"band_gap_eV": 0.28, "gap_type": "indirect", "least_direct_gap_eV": 0.48}, "structure": {"cell": {"a": 7.096, "b": 12.278, "c": 8.364, "beta": 106.44}, "sites": [["Cs", "2a", 0, 0, 0], ["Cs", "4g", 0, 0.3296, 0], ["Ce", "4h", 0, 0.1666, 0.5], ["Zr", "2d", 0, 0.5, 0.5], ["S", "4i", 0.2534, 0, 0.6861], ["S", "8j", 0.2163, 0.3455, 0.6845]], "relaxed_in": "r²SCAN+rVV10", "starting_structure": "a calculated one from the Alexandria database"}, "ground_state": {"method": "r²SCAN+rVV10", "program": "dft", "energy_above_hull_meV_per_atom": 59, "band_gap_eV": 0.0, "magnetic_order": "antiferromagnetic", "kind_of_order_is_decided_in_this_method": false}, "notes_on_the_results": {"notes": ["The remaining notes are on the crystal's structure and ground state.", "The magnetic order is undecided, since the states that were compared may fill their orbitals differently."]}, "run_times": {"this_property": ["HSE06 single point with band energies, 6 runs (24 atoms, 18 k-points, spin-polarised): from 70 min (bands at 12 k-points) to 3.5 h (bands at 15 k-points) on 32 vCPUs, summing to 16 h.", "PBEsol+U single point, 2 runs (24 atoms, 4 k-points, spin-polarised): 82 s to 13 min each on 4 vCPUs (Intel Xeon).", "PBEsol+U single point (24 atoms, 4 k-points, spin-polarised): 3.1 min on 16 vCPUs (Intel Xeon).", "PBEsol+U search for the lowest filling of the orbitals (24 atoms, 4 k-points, spin-polarised, light settings): 2.4 min on 4 vCPUs (Intel Xeon).", "Together these used 518 vCPU-hours."]}}